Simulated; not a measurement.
{"formula": "ZrHSCl", "space_group": "R3m", "property": "relaxed structure and formation energy", "method": {"name": "r²SCAN+rVV10", "program": "dft", "known_error": "On layered crystals in our tests, it missed measured formation enthalpies by 0.08 eV per atom and volumes by 1.9% on average. Its competing phases and elements may have used any of our builds. Put on one zero, their energies agreed within 0.13 meV per atom in nine of ten, but about one magnetic run in fifty ended in another state."}, "notes": ["A learned potential took the relaxation's first steps, and DFT finished it. No distortion of lower symmetry was looked for, except any that an order of spins or orbitals brings, so the crystal may be unstable against one.", "The hull is built from a list of measured and predicted phases of these elements, in the same method. Most of those were relaxed by a learned potential and then loosely by DFT, which in a few left the potential's cell as it was.", "In our tests the cohesive energies of 22 transition metals missed by 0.4 eV per atom on average, and a compound carries its elements' errors in proportion.", "The formation energy leaves out zero-point energy, which matters with so much hydrogen.", "Our list of phases has no other structure of this formula, so none was compared.", "The gap in r²SCAN+rVV10 is typically 20 to 30% too narrow, by our tests."], "values": {"formation_energy_eV_per_atom": -1.579, "energy_above_hull_meV_per_atom": 0, "cohesive_energy_eV_per_atom": 4.76, "band_gap_eV": 2.43, "gap_is_direct": false, "least_direct_gap_eV": 2.5, "density_g_per_cm3": 3.9, "volume_Å3_per_atom": 16.99, "magnetic_order": "none", "dimensions_of_bonding": 2, "is_polar": true, "nearest_neighbours_Å": {"Zr–H": 2.02, "Zr–S": 2.57, "H–Cl": 2.63}, "neighbours": {"Zr": "3 H at 2.02 Å, 3 S at 2.57 Å and 3 Cl at 2.70 Å", "H": "3 Zr at 2.02 Å", "S": "3 Zr at 2.57 Å", "Cl": "3 H at 2.63 Å and 3 Zr at 2.70 Å"}, "shortest_distances_of_other_pairs_Å": {"Zr–Zr": 3.5}, "lowest_mixture_of_other_formulas": [{"formula": "ZrH2S", "space_group": "R3m", "share_of_atoms": 0.5, "formation_energy_eV_per_atom": -1.058, "structure_is_by_analogy": true}, {"formula": "ZrCl4", "space_group": "P2/c", "share_of_atoms": 0.312, "formation_energy_eV_per_atom": -2.161, "structure_is_from": "the Materials Project"}, {"formula": "ZrS2", "space_group": "P-3m1", "share_of_atoms": 0.188, "formation_energy_eV_per_atom": -1.796, "structure_is_from": "the Materials Project"}], "energy_above_that_mixture_meV_per_atom": -38}, "structure": {"cell": {"a": 3.5, "c": 19.222}, "sites": [["Zr", "3a", 0, 0, 0], ["H", "3a", 0, 0, 0.3382], ["S", "3a", 0, 0, 0.5838], ["Cl", "3a", 0, 0, 0.7595]], "relaxed_in": "r²SCAN+rVV10", "before_relaxation": {"source": "a calculated one from the Alexandria database", "space_group": "R3m", "cell": {"a": 3.523, "c": 20.619}, "sites": [["Zr", "3a", 0, 0, 0], ["H", "3a", 0, 0, 0.3375], ["S", "3a", 0, 0, 0.5888], ["Cl", "3a", 0, 0, 0.7539]]}}, "notes_on_the_results": {"notes": ["Through its 3 H, 3 S and 3 Cl, Zr shares faces with 6 Zr.", "The strongest bonds, judged by their lengths, form layers, and the shortest contact between those is S–Cl at 3.64 Å.", "The formation energy is relative to ω-Zr (lower in r²SCAN+rVV10 than its usual form), H₂ molecules, orthorhombic S₈ and Cl₂ molecules.", "No moments survive from a start with parallel spins.", "The band gap is indirect, from a point near k = (0.09, 0.03, 1.31) to a point near k = (0.17, 0, 0.17). The least direct gap lies at a point near k = (0.14, 0, 0.28). Here k is in the reciprocal axes of the conventional cell."]}, "run_times": {"relaxation_and_ground_state": ["The learned potential PET-MAD, first guess at the structure, which DFT may not use (4 atoms): 13 s on 4 vCPUs (AMD EPYC).", "r²SCAN+rVV10 single point (4 atoms, 196 k-points, spin-polarised): 8 s on 4 vCPUs (Intel Xeon).", "r²SCAN+rVV10 relaxation, 2 runs (4 atoms): 9 s (196 k-points, 8 steps) and 13 s (578 k-points, 2 steps) on 4 vCPUs (Intel Xeon).", "r²SCAN+rVV10 single point with band energies, 3 runs (4 atoms, 196 k-points): from 6 s (bands at 38 k-points) to 8 s (bands at 25 k-points) on 4 vCPUs (Intel Xeon), summing to 21 s.", "Together these used 4.3 vCPU-minutes."]}}